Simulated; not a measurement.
{"material": "Ni₃Sn₄ with Co on 4 of 9 Ni sites and Sb on 5 of 12 Sn sites", "family": "alloyed compounds of solder joints and wire bonds", "design": {"compound": "Ni3Sn4", "pad_additive": "Co", "pad_percent": 40, "solder_additive": "Sb", "solder_percent": 40}, "formula": "Ni5Co4Sn7Sb5", "started_from": "a measured structure of the plain compound (Jeitschko and Jaberg, Acta Crystallographica B 38, 598, 1982; Crystallography Open Database 2106093)", "space_group_of_that_start": "C2/m", "method": "r²SCAN, at 0 K, with the cell and atoms relaxed and without spin–orbit coupling", "check_against_measurements": {"summary": "For plain compounds the change of volume passed its check against diffraction, where differences between two missed by 1.6 percentage points (root mean square, 106 crystals), or 2.1 for those of Fe and Co (19). So did an additive's effect on it in alloys without Fe or Co, missing by 0.8 in 10 series. The heat was compared with calorimetry on 52 crystals, and on 11 additions, whose effects it missed by 3.7 kJ for each mole of atoms, against a bar of 2.5, and the energy above rivals is unchecked.", "properties": {"change of volume": {"bar": "missed, with an error in an additive's effect of 1.01 percentage points in alloys with Fe or Co, the only ones that missed, against a bar of 1 and 1.7 for predicting no change", "least_change_taken_as_resolved": "2.2 percentage points"}, "heat of reaction": {"bar": "missed, with an error in a change of 11 kJ for each mole of atoms, against a bar of 8 and 27 for predicting no change", "least_change_taken_as_resolved": "11.1 kJ/mol of atoms"}}}, "warnings": "The compound is in the lowest of the ordered structures that were tried, which isn't always the one that is known, and it may form only when hot or under pressure. Most measured compounds of Cu, Ni, Fe and Co give out more heat than is calculated, so a positive heat needn't mean that one doesn't form. The rivals are the elements and a list of binary compounds, calculated in the same way, with no solid solutions or ternary compounds. Phonons aren't tested.", "volume_change_on_forming_from_the_solid_elements_percent": -16.01, "heat_of_formation_kJ_per_mole_of_atoms": -11.28, "energy_above_its_rivals_kJ_per_mole_of_atoms": 6.48, "rivals_lowest_mixture_by_shares_of_the_atoms": {"Co": 0.095, "CoSb3": 0.317, "CoSn": 0.032, "Ni3Sn4": 0.556}, "largest_move_of_an_atom_on_relaxing_angstrom": 0.09, "largest_strain_of_the_cells_shape_percent": 1.4, "passes_the_test_of_stability": false, "test_of_stability": "On relaxing, no atom moves by over 0.6 Å and the cell's shape strains by at most 12%. The crystal also lies at most 5 kJ for each mole of atoms above its rivals, or, if the compound without additives already lies above its own rivals, at most 5 kJ more than that.", "volume_cubic_angstrom_per_atom": 17.84, "density_g_per_cm3": 8.727, "structure_before_relaxing": {"cell_angstrom": [[6.5848, 0.0, 0.0], [1.6186, 7.0075, 0.0], [2.4815, 1.788, 8.0258]], "symbols": ["Ni", "Co", "Co", "Sn", "Sn", "Sb", "Sn", "Ni", "Ni", "Co", "Sn", "Sb", "Sb", "Sn", "Ni", "Co", "Ni", "Sn", "Sb", "Sb", "Sn"], "fractional_positions": [[0.0, 0.0, 0.0], [0.9901, 0.673, 0.8976], [0.34323, 0.99367, 0.43573], [0.63027, 0.55743, 0.09897], [0.70307, 0.10923, 0.23437], [0.971, 0.3426, 0.8002], [0.36233, 0.32407, 0.53313], [0.66667, 0.33333, 0.66667], [0.65677, 0.00633, 0.56427], [0.0099, 0.327, 0.1024], [0.29693, 0.89077, 0.76563], [0.36973, 0.44257, 0.90103], [0.63767, 0.67593, 0.46687], [0.029, 0.6574, 0.1998], [0.33333, 0.66667, 0.33333], [0.32343, 0.33967, 0.23093], [0.67657, 0.66033, 0.76907], [0.9636, 0.2241, 0.4323], [0.0364, 0.7759, 0.5677], [0.30433, 0.00927, 0.13353], [0.69567, 0.99073, 0.86647]]}, "structure_after_relaxing": {"cell_angstrom": [[6.6111, 0.0612, 0.0252], [1.6905, 7.1045, -0.0149], [2.5389, 1.8081, 7.9981]], "symbols": ["Ni", "Co", "Co", "Sn", "Sn", "Sb", "Sn", "Ni", "Ni", "Co", "Sn", "Sb", "Sb", "Sn", "Ni", "Co", "Ni", "Sn", "Sb", "Sb", "Sn"], "fractional_positions": [[0.00148, 0.00329, 0.00129], [0.99103, 0.66603, 0.89087], [0.34802, 0.99273, 0.43335], [0.63297, 0.55178, 0.10098], [0.70049, 0.11363, 0.23621], [0.97162, 0.3438, 0.80137], [0.36556, 0.31764, 0.52801], [0.66285, 0.33537, 0.67029], [0.66213, 0.00178, 0.56824], [0.01677, 0.31974, 0.10336], [0.29564, 0.89286, 0.76427], [0.3656, 0.45204, 0.90317], [0.63222, 0.67995, 0.46719], [0.02706, 0.66119, 0.1941], [0.32822, 0.6661, 0.3362], [0.31558, 0.34461, 0.22621], [0.67402, 0.65798, 0.76667], [0.96254, 0.22317, 0.43235], [0.03932, 0.78611, 0.57032], [0.30524, 0.00375, 0.13751], [0.70165, 0.98645, 0.86804]]}, "additives_sites": "One ordered arrangement, the lowest that the learned potential PET-MAD found on relaxing candidates. It also gave the starting volume.", "moments_from_a_parallel_start_bohr_magnetons": [0.01, 0.52, 0.18, -0.01, -0.01, -0.01, -0.01, 0.04, -0.03, 1.0, -0.0, -0.02, -0.01, -0.01, 0.02, 1.13, -0.06, -0.01, -0.01, -0.02, -0.01], "run_times": ["search of arrangements with the learned potential PET-MAD (21 atoms): 100 s on 16 vCPUs (AMD EPYC).", "r²SCAN relaxation of the cell (21 atoms): 5,148 s on 16 vCPUs (Intel Xeon).", "r²SCAN relaxation of the cell (21 atoms): 3,470 s on 60 vCPUs (Intel Xeon)."]}